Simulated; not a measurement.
{"formula": "KYbSiS4", "space_group": "P2_1", "property": "relaxed structure and ground state", "method": {"name": "r²SCAN+D4", "program": "dft", "in_general": "The crystal is relaxed with density functional theory in a plane-wave PAW code, using r²SCAN+D4, with spin. That is r²SCAN, a meta-GGA functional, with the D4 correction for dispersion forces. DFT starts from a learned potential's guess (PET-MAD or PET-OMat) where that lies near the starting structure, and from the starting structure too where the guess goes far. A few collinear magnetic orders are tried wherever a moment survives, and the relaxation keeps the starting symmetry unless such an order lowers it. All this is at 0 K, for perfectly ordered crystals, without zero-point energy, spin–orbit coupling or a Hubbard U. D4 adds an attraction between pairs of atoms, whose strength goes by their elements, their numbers of neighbours and their estimated charges, and a term for triples. For many elements the pairs' strength can change abruptly with the number of neighbours, which put steps of up to 40 meV per atom in the energies of their measured crystals as we scaled the cells. Such steps turned up with Be, Na, Mg, K, Ca, Cr, Mn, Fe, Co, Ni, Rb, Sr, Tc, Ru, Pd, In, Sn, Cs, Ba, Eu, Re, Os, Tl and Pb, though seldom with some of them. Smaller ones, of up to about 7 meV per atom, also turned up with some of the other elements, most often Mo and W.", "caveats": ["r²SCAN binds trivalent Yb too weakly, by about 0.6 eV for each Yb atom beyond its usual error, and divalent YbCl₂ by 0.4, in our tests against measurement. It also puts Yb's filled 4f levels too high, which narrows the gap of a compound of divalent Yb or closes it."]}, "notes": ["r²SCAN binds trivalent Yb too weakly, by about 0.6 eV for each Yb atom beyond its usual error, and divalent YbCl₂ by 0.4, in our tests against measurement. It also puts Yb's filled 4f levels too high, which narrows the gap of a compound of divalent Yb or closes it.", "The dispersion term of r²SCAN+D4 can change abruptly with an atom's number of neighbours. As we scaled measured crystals' cells, this put steps of up to 12 meV per atom in the energies of some with K. We didn't check this crystal or its elements' references for such a step. One could make its cell and energy wrong."], "structure": {"cell": {"a": 6.365, "b": 6.579, "c": 8.464, "beta": 107.63}, "sites": [["K", "2a", 0.2353, 0, 0.4364], ["Yb", "2a", 0.2654, 0.9714, 0.9465], ["Si", "2a", 0.2814, 0.5189, 0.1756], ["S", "2a", 0.0737, 0.5752, 0.9319], ["S", "2a", 0.0851, 0.5206, 0.3349], ["S", "2a", 0.4751, 0.2501, 0.7787], ["S", "2a", 0.4747, 0.2511, 0.2002]], "relaxed_in": "r²SCAN+D4", "starting_structure": "a measured one from the Crystallography Open Database", "before_relaxation": {"space_group": "P2_1", "cell": {"a": 6.316, "b": 6.557, "c": 8.571, "beta": 108.09}, "sites": [["K", "2a", 0.2301, 0, 0.4358], ["Yb", "2a", 0.2693, 0.9786, 0.9505], ["Si", "2a", 0.2821, 0.5157, 0.174], ["S", "2a", 0.0746, 0.5715, 0.931], ["S", "2a", 0.0833, 0.5148, 0.3298], ["S", "2a", 0.4751, 0.2507, 0.7815], ["S", "2a", 0.4825, 0.2515, 0.2002]]}}, "values": {"volume_Å3_per_atom": 24.13, "density_g_per_cm3": 3.62, "formation_energy_eV_per_atom": -1.511, "band_gap_eV": 0.24, "least_direct_gap_eV": 0.24, "magnetic_order": "antiferromagnetic", "net_spin_moment_μB_per_formula_unit": 0.0, "largest_atomic_spin_moment_μB": 0.72}, "measured": ["Measured at 298 K: a = 6.316 Å, b = 6.557 Å, c = 8.571 Å and β = 108.09° (Zeitschrift für Kristallographie - New Crystal Structures 220, 293, 2005; COD 8102900). The relaxed volume is 0.1% larger. In the measured cell, the relaxed fractional coordinates put every atom within 0.07 Å of its measured place."], "notes_on_the_results": {"notes": ["Relaxed KYbSiS₄: space group P2_1, 14 atoms in the primitive cell, 24.13 Å³ per atom, 3.62 g/cm³", "Neighbours: K has 8 S at 3.18 to 3.59 Å [1 more S at 4.17 Å]. Yb has 7 S at 2.74 to 2.88 Å. Si has 4 S (1 at 2.10 and 3 at 2.12 Å) [SiS₄ tetrahedron, angles 102 to 115°]. S1 has 1 Si at 2.12 Å, 2 Yb at 2.74 and 2.86 Å and 1 K at 3.18 Å. S2 has 1 Si at 2.10 Å, 1 Yb at 2.75 Å and 3 K (1 at 3.21, 1 at 3.33 and 1 at 3.59 Å). S3 and S4 have 1 Si at 2.12 Å, 2 Yb at 2.76 to 2.88 Å and 2 K at 3.28 to 3.48 Å. The shortest Yb–Si distance is 3.33 Å and K–Si 3.76 Å.", "DFT ends in this structure both from the starting structure and from a learned potential's guess.", "Formation energy: −1.511 eV per atom, from bcc K (space group Im-3m), fcc Yb (space group Fm-3m), Si (space group Fd-3m) and orthorhombic S₈ (space group Fddd).", "Magnetism: antiferromagnetic, with no net moment. Spins are opposed in half of the Yb–Yb pairs at 4.35 Å and in half at 4.99 Å. The spins form (011) layers 2.0 to 3.1 Å apart, two up and two down. The moments within atomic spheres, whose radii are about 0.4 of each atom's shortest bond and so grow with it, are Yb ±0.72, S1 ±0.03, S4 ±0.02 μB.", "This is the lowest state found from 11 collinear starts. On the structure relaxed from parallel spins, rougher runs with fewer k-points give the states these energies in meV per Yb, by the share of Yb–Yb pairs that are opposed: this order (half at 4.35 Å, half at 4.99 Å, none at 6.36 Å and half at 7.99 Å), −3.7; half at 4.35 Å, half at 4.99 Å, all at 6.36 Å and half at 7.99 Å, −3.1; all at 4.35 Å, all at 4.99 Å, none at 6.36 Å and none at 7.99 Å, −3.0; all at 4.35 Å, all at 4.99 Å, none at 6.36 Å and all at 7.99 Å, −3.0; parallel, 0. With the full k-points, and relaxed only where that promised a gain, this state lies 3.4 meV per Yb below parallel spins. This order promised next to none, so its structure is the one to which the parallel start relaxed. The list leaves out further states, from −2.9 up.", "Band gap (r²SCAN+D4): 0.24 eV, direct. That is in the zone of the magnetic cell, which is twice as large as the crystal's primitive cell and folds its bands."]}, "run_times": {"this_calculation": ["r²SCAN+D4 single point, 7 runs (14 atoms): from 19 s (36 k-points, light settings) to 83 s (36 k-points, spin-polarised) on 4 vCPUs (AMD EPYC), summing to 6.2 min.", "r²SCAN+D4 single point, 14 runs (spin-polarised): from 15 s (28 atoms, 18 k-points, light settings) to 3.2 min (14 atoms, 192 k-points) on 16 vCPUs, summing to 13 min.", "r²SCAN+D4 relaxation, 3 runs (14 atoms, spin-polarised): from 56 s (30 k-points, 5 steps) to 7.2 min (120 k-points, 15 steps) on 16 vCPUs (AMD EPYC), summing to 9.6 min.", "r²SCAN+D4 single point with band energies, 2 runs (28 atoms, 72 k-points, spin-polarised): 3.2 min (bands at 51 k-points) and 4.5 min (bands at 159 k-points) on 16 vCPUs (AMD EPYC).", "Together these used 8.5 vCPU-hours."]}}